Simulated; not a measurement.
{"formula": "Pu2Br3Cl", "space_group": "C2/m", "property": "relaxed structure and formation energy", "method": {"name": "r²SCAN+U (U = 1 eV on Pu)", "program": "dft", "known_error": "On 18 oxides and halides of Np and Pu in our tests, each left out of the fit of its elements' energies, it missed measured formation enthalpies by 0.04 eV per atom on average, but, partly against estimated enthalpies, it put some halides 0.05 to 0.27 too low."}, "notes": ["A learned potential took the relaxation's first steps, and DFT finished it. No distortion of lower symmetry was looked for, except any that an order of spins or orbitals brings, so the crystal may be unstable against one.", "The values with spin–orbit coupling rest on a further run, with no atom moved and the spins started along c. All the others leave it out.", "The hull is built from a list of measured and predicted phases of these elements, in the same method. Most of those were relaxed by a learned potential and then loosely by DFT, which in a few left the potential's cell as it was.", "The energies of the metals with a U, and of O₂, F₂ and Cl₂, each have a shift that is fitted to measured formation enthalpies.", "The density takes Pu's mass number as 244.", "A label such as Pu1 counts that element's sites, in the structure's order.", "The formation energy is relative to Pu's fitted energy, solid Br₂ and Cl₂'s fitted energy.", "Our list of phases has no other structure of this formula, so none was compared.", "In our tests, r²SCAN+U put plutonium's dihalides, Pu₂Cl₅ and Pu₂Br₅ 40 to 110 meV per atom below mixtures of the metal and the trihalide. That is doubtful, since a study of the phase diagram of Pu and PuCl₃ found no lower chloride (Los Alamos report LADC-5728).", "The moments on plutonium are the spins alone, without the orbital moment, which opposes the spin and is usually as large or larger. The real moments on plutonium, and their order, may be quite different, or they may vanish. With five 5f electrons plutonium's real moment is about 1 μB at most, and with six it is zero, so a larger spin here doesn't mean a larger real moment.", "Plutonium has no stable isotope, so this crystal is radioactive.", "Its two gaps alone don't show whether spin–orbit coupling has inverted the bands.", "The formation energy isn't corrected for spin–orbit coupling.", "In our tests on NpO₂ and PuO₂, the gap in r²SCAN+U was 0.9 to 1.4 eV too narrow (against the measured gaps in McCleskey et al., J. Appl. Phys. 113, 013515, 2013).", "With spin–orbit coupling a gap in r²SCAN+U is usually too narrow, unless the bands are inverted, so it needn't be nearer the real one than the gap without.", "r²SCAN+U can choose the wrong magnetic order, or give one to a crystal that really has none."], "caution": "Some of these results are doubtful; see the notes after them.", "structure": {"cell": {"a": 17.1, "b": 4.634, "c": 11.359, "beta": 115.26}, "sites": [["Pu", "4i", 0.1126, 0, 0.4251], ["Pu", "4i", 0.3561, 0, 0.17], ["Br", "4i", 0.1604, 0, 0.0147], ["Br", "4i", 0.2824, 0, 0.3893], ["Br", "4i", 0.4478, 0, 0.7661], ["Cl", "4i", 0.0747, 0, 0.6563]], "relaxed_in": "r²SCAN+U (U = 1 eV on Pu)", "before_relaxation": {"source": "a calculated one from the Alexandria database", "left_out_as_compressed": true, "compared_with": "the relaxed cell, which is over 3% larger"}}, "values": {"formation_energy_eV_per_atom": -2.01, "energy_above_hull_meV_per_atom": 0, "band_gap_eV": 0.54, "gap_is_direct": false, "least_direct_gap_eV": 0.57, "density_g_per_cm3": 6.23, "volume_Å3_per_atom": 33.92, "magnetic_order": "ferromagnetic", "kind_of_order_is_decided_in_this_method": true, "net_moment_μB_per_formula_unit": 12.0, "band_gap_with_spin_orbit_eV": 0.17, "dimensions_of_bonding": 3, "is_polar": false, "nearest_neighbours_Å": {"Pu–Cl": 2.93, "Pu–Br": 3.04}, "neighbours": {"Pu1": "2 Cl at 2.93 and 2.96 Å and 5 Br (2 at 3.04, 1 at 3.10 and 2 at 3.13 Å)", "Pu2": "2 Cl at 2.94 Å and 5 Br at 3.05 to 3.24 Å", "Br1": "3 Pu (1 at 3.05 and 2 at 3.06 Å)", "Br2": "4 Pu (1 at 3.10, 2 at 3.13 and 1 at 3.24 Å)", "Br3": "3 Pu (2 at 3.04 and 1 at 3.11 Å)", "Cl": "4 Pu (1 at 2.93, 2 at 2.94 and 1 at 2.96 Å)"}, "lowest_mixture_of_other_formulas": [{"formula": "PuBr2", "space_group": "P-3m1", "share_of_atoms": 0.562, "formation_energy_eV_per_atom": -1.874, "structure_is_from": "Alexandria"}, {"formula": "Pu3Br3Cl4", "space_group": "I-43d", "share_of_atoms": 0.417, "formation_energy_eV_per_atom": -2.252, "structure_is_from": "Alexandria"}, {"formula": "Pu", "share_of_atoms": 0.021}], "energy_above_that_mixture_meV_per_atom": -18}, "notes_on_the_results": {"notes": ["Through its 5 Br and 2 Cl, Pu1 shares edges with 9 Pu, and a corner with 1 Pu. Through its 5 Br and 2 Cl, Pu2 shares edges with 8 Pu, and a corner with 1 Pu.", "The lowest calculated mixture of competing phases rests on the fitted energy of Pu, with which that metal's compounds can be off by 1 eV for each of its atoms. Alloys and other metal-rich compounds of Pu are left out in r²SCAN+U, and one of them might lower the mixture.", "Occupations of the f shells' natural orbitals, out of 1 for each spin, with U = 1 eV on Pu: Pu1, majority 0.99 × 4, 0.98, 0.97, 0.03 and minority 0.02, 0.01 × 5, 0.00; Pu2, majority 0.99 × 3, 0.98 × 2, 0.97, 0.03 and minority 0.02, 0.01 × 5, 0.00. These 5f orbitals are found without spin–orbit coupling, which would mix them, so the real states are combinations of them.", "The electrons with a U may settle in several states, and this is the lowest that a search found in this cell.", "The band gap is indirect, from Γ to the zone-boundary point k = (1, 0, 0). Both edges of the gap belong to the majority spin. The least direct gap within one spin lies at the zone-boundary point k = (1, 0, 0). Here k is in the reciprocal axes of the conventional cell."]}, "run_times": {"relaxation_and_ground_state": ["The learned potential PET-OMat, first guess at the structure, which DFT may not use (12 atoms): 7 s on 4 vCPUs (AMD EPYC).", "r²SCAN+U single point, 12 runs (12 atoms, spin-polarised): from 56 s (16 k-points, light settings) to 2.2 min (36 k-points, light settings) on 4 vCPUs (Intel Xeon), summing to 19 min.", "r²SCAN+U single point, 23 runs (spin-polarised): from 40 s (24 atoms, 18 k-points, light settings) to 4.2 min (24 atoms, 54 k-points) on 16 vCPUs (Intel Xeon), summing to 29 min.", "r²SCAN+U search for the lowest filling of the orbitals, 2 runs (12 atoms, 12 k-points, spin-polarised, light settings): 65 to 91 s each on 4 vCPUs (Intel Xeon).", "r²SCAN+U relaxation, 2 runs (12 atoms, 54 k-points, spin-polarised): 83 s (2 steps) and 4.4 min (8 steps) on 16 vCPUs (Intel Xeon).", "r²SCAN+U single point with band energies, 3 runs (12 atoms, spin-polarised): from 36 s (36 k-points, bands at 14 k-points) to 2.1 min (108 k-points, bands at 106 k-points) on 16 vCPUs (Intel Xeon), summing to 4.7 min.", "r²SCAN+U+SOC single point with band energies, 2 runs (12 atoms, 36 k-points): 5.1 min (bands at 14 k-points) and 18 min (with a search for the band edges over many further k-points) on 16 vCPUs (Intel Xeon).", "Together these used 18 vCPU-hours."]}}